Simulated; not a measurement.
{"title": "B(C₂H₅)₃(g) → B(C₂H₅)₂* + C₂H₅*, at an adatom and the nearest rest atom (bare Ga and bare N) on GaN(000-1)-2×2 with Ga adatoms", "sort": "dissociative adsorption", "process": "epitaxy on GaN from the vapour, or its doping, pretreatment or contamination", "equation": "B(C₂H₅)₃(g) → B(C₂H₅)₂* + C₂H₅*", "surface": "GaN(000-1)-2×2 with Ga adatoms: the face that ends in N, with one adatom over a hollow and one rest atom in each 2×2 unit. It is clean. The site is an adatom and the nearest rest atom (Ga and N), which are bare. In the equation, * marks a group on the surface.", "molecules": ["triethylborane"], "series": [{"series": "dissociative adsorption, as the reaction changes (crystal: GaN; face: (000-1)-2×2 with metal adatoms; cover of the other sites: none; at an adatom and the nearest rest atom (bare Ga and bare N))", "what_changes": "the reaction", "here": "B(C₂H₅)₃(g) → B(C₂H₅)₂* + C₂H₅*"}, {"series": "dissociative adsorption, as the face changes (reaction: B(C₂H₅)₃(g) → B(C₂H₅)₂* + C₂H₅*; crystal: GaN; cover of the other sites: none)", "what_changes": "the face", "here": "(000-1)-2×2 with metal adatoms, at an adatom and the nearest rest atom (bare Ga and bare N)"}, {"series": "dissociative adsorption, as the crystal changes (reaction: B(C₂H₅)₃(g) → B(C₂H₅)₂* + C₂H₅*; face: (000-1)-2×2 with metal adatoms; cover of the other sites: none; site: an adatom and the nearest rest atom)", "what_changes": "the crystal", "here": "GaN, at an adatom and the nearest rest atom (bare Ga and bare N)"}], "method": {"slab": "The slab has 8 atomic layers, and was built at the bulk's r²SCAN+rVV10 lattice constants. Its lowest two layers are held, as is the underside's ending of H on three dangling bonds in four and NH₃ on the fourth. The top's reconstruction and cover were chosen, and weren't tested against others. For this record DFT relaxed all but the 45 held atoms of the slab's 120 (Ga₅₁N₅₁H₁₈), in a periodic cell of 11.01 by 11.01 Å at 120° (1.05 nm²) that is 30 Å high.", "dft": "Plane-wave PAW DFT in our DFT code, with a cutoff of 510 eV (around which the plane waves fade out), a 2×2 mesh of k-points shifted from Γ by 0.5 and 0.5 of a step, Gaussian smearing of 0.02 eV and a dipole correction. Each gas is one molecule in a box, at the same cutoff. Structures were converged on r²SCAN+rVV10's own forces, to 0.03 eV/Å unless a doubt says otherwise, by our optimiser, in which a learned potential only chooses the next point. Each energy is then a single point with a search for lower electronic states, magnetic ones included. The values in HSE06-D3(BJ), rev-vdW-DF2 and RPBE are such single points on r²SCAN+rVV10's structures, and not those methods' own minima or saddles. RPBE has no dispersion term, so can put a state that dispersion binds, as it does a large adsorbed molecule, far too high.", "search": "Paths were searched with the potential PET-MAD (PET-MAD-S 1.6, learned from r²SCAN without spin), with D3(BJ) added. From 2 choices of reacting atoms it relaxed 112 poses with the bonds half made, tried to climb from 18 of them to saddles, and drove the bonds from 10 other starts, and found 9 paths, repeats included. The choices were of these sorts: B(C₂H₅)₂ goes to the Ga adatom and C₂H₅ to the N rest atom; B(C₂H₅)₂ goes to the N rest atom and C₂H₅ to the Ga adatom. 2 of the lowest paths were then tried in DFT. The record gives one that runs downhill from the gas if there is one, and otherwise the lowest, preferring those without side reactions. Each saddle has a negative curvature in DFT, and was followed down on both sides. A lower path, or another reaction altogether, may exist. Any barrier between the gas and the path's start wasn't searched for in DFT.", "zero_point_terms": "They are harmonic, from the vibrations of 15 atoms at and around the reacting bonds, with all the others held. Each is for r²SCAN+rVV10's own states, and needn't suit a method whose value is between others. None is given for a value whose free molecule isn't wholly among those atoms.", "warnings": "The optimiser's points go through the program's interface for dynamics, which can warn of a trajectory's energy whenever the search jumps to an unrelated structure. A real change of electronic state at a given structure shows against its single point, and is then listed as a doubt."}, "known_errors": ["This sort of step missed our check against measurements. Against 3 measured activation energies of hydrides' and HCl's sticking on Si(001) and Ge(001), with zero-point terms added and the lowest of our mechanisms for each, r²SCAN+rVV10 was off by 0.33 eV on average (98% of their mean size), and too low in each. On the same structures the error was 0.26 eV (77%) in HSE06-D3(BJ), 0.21 eV (62%) in rev-vdW-DF2, 0.19 eV (57%) in RPBE. An apparent activation energy of sticking is only a rough measure of the saddle's energy from the gas.", "In 94 random steps of this kind, a second search with two to four times the tries found a path more than 0.1 eV lower, or one with no barrier, in 6, where barriers averaged 1.0 eV. Six slower ones hadn't ended, and neither search can find a mechanism that wasn't among its routes.", "On our structures, mostly of non-metals, VASP's single points repeated 133 of r²SCAN+rVV10's barriers to 0.008 eV on average (1% of their mean size), and 159 reaction energies to 0.012 eV (1%). A finer k-mesh moved such values by under 0.01 eV on average (under 1%), and by 0.17 eV at most.", "Energies are electronic ones, extrapolated to no smearing, with no zero-point, thermal or entropy terms and no spin–orbit coupling. They hold for this slab and coverage, and the slab's size wasn't varied for this case."], "reacting_bonds": {"site_and_mechanism": "B(C₂H₅)₂ goes to the N rest atom and C₂H₅ to the Ga adatom", "bonds_to_form": ["B121–N4", "C122–Ga119"], "bonds_to_break": ["B121–C122"]}, "outcome": "One saddle was found on the path.", "values": [{"quantity": "barrier", "definition": "The energy of the saddle less that of the path's start.", "eV": {"r²SCAN+rVV10": 0.39, "HSE06-D3(BJ)": 0.29, "rev-vdW-DF2": 0.44, "RPBE": 0.35}, "agreement": "The slab's 3 methods with dispersion span 0.15 eV, or 38% of r²SCAN+rVV10's value.", "zero_point_term_to_add_eV": {"r²SCAN+rVV10": -0.02}}, {"quantity": "saddle's energy from the gas", "definition": "The energy of the saddle less that of the reactants apart. It's negative where the saddle lies below the gas's level.", "eV": {"r²SCAN+rVV10": -0.73, "HSE06-D3(BJ)": -0.99, "rev-vdW-DF2": -0.49, "RPBE": 1.03}, "agreement": "The slab's 3 methods with dispersion agree on the sign, and span 0.50 eV, or 68% of r²SCAN+rVV10's value. RPBE, without dispersion, has the opposite sign to r²SCAN+rVV10."}, {"quantity": "reverse barrier", "definition": "The energy of the saddle less that of the path's end.", "eV": {"r²SCAN+rVV10": 2.44, "HSE06-D3(BJ)": 2.49, "rev-vdW-DF2": 2.34, "RPBE": 2.51}, "agreement": "The slab's 3 methods with dispersion span 0.15 eV, or 6% of r²SCAN+rVV10's value.", "zero_point_term_to_add_eV": {"r²SCAN+rVV10": -0.07}}, {"quantity": "largest rise", "definition": "Each method's own largest rise from one state to a later one, between the reactants and the products, among the states that it calculated. In r²SCAN+rVV10 it's from the path's start to the saddle.", "eV": {"r²SCAN+rVV10": 0.39, "HSE06-D3(BJ)": 0.29, "rev-vdW-DF2": 0.44, "RPBE": 1.03}, "agreement": "The slab's 3 methods with dispersion span 0.15 eV, or 38% of r²SCAN+rVV10's value.", "zero_point_term_to_add_eV": {"r²SCAN+rVV10": -0.02}}, {"quantity": "adsorption energy", "definition": "The energy of the path's start less that of the reactants apart. It's negative where the gas binds, before it reacts. Only places near the reacting sites were searched.", "eV": {"r²SCAN+rVV10": -1.12, "HSE06-D3(BJ)": -1.29, "rev-vdW-DF2": -0.93, "RPBE": 0.68}, "agreement": "The slab's 3 methods with dispersion agree on the sign, and span 0.36 eV, or 32% of r²SCAN+rVV10's value. RPBE, without dispersion, has the opposite sign to r²SCAN+rVV10."}, {"quantity": "reaction energy", "definition": "The energy of the path's end less that of the reactants apart. It's negative where the step releases energy. The product is the minimum in which this path ends, and may not be the lowest.", "eV": {"r²SCAN+rVV10": -3.17, "HSE06-D3(BJ)": -3.48, "rev-vdW-DF2": -2.83, "RPBE": -1.48}, "agreement": "The slab's 3 methods with dispersion agree on the sign, and span 0.65 eV, or 21% of r²SCAN+rVV10's value. RPBE, without dispersion, has the same sign as r²SCAN+rVV10."}, {"quantity": "reaction energy to the lowest product found", "definition": "The same equation's energy, to the lowest product of a separate search over sites and conformers, which a learned potential proposed and DFT relaxed. No path to that product was calculated. This case's series take this value. Its route or site, before it relaxed: B(C₂H₅)₂ goes to the N rest atom and C₂H₅ to the Ga adatom. In it N4 is bonded to B121, Ga13, Ga16 and Ga18; Ga119 is bonded to C122, N10, N8 and N5; B121 is bonded to N4, C129 and C136; C122 is bonded to H127, H128, C123 and Ga119.", "eV": {"r²SCAN+rVV10": -3.32, "HSE06-D3(BJ)": -3.66, "rev-vdW-DF2": -2.96, "RPBE": -1.65}, "agreement": "The slab's 3 methods with dispersion agree on the sign, and span 0.70 eV, or 21% of r²SCAN+rVV10's value. RPBE, without dispersion, has the same sign as r²SCAN+rVV10."}], "rate_constants": {"about": "log₁₀ of rates in s⁻¹ over one saddle at one site, by harmonic transition-state theory. Each takes its method's energies, and r²SCAN+rVV10's quantum vibrations of the atoms that the zero-point terms cover, with those under 50 cm⁻¹ raised to that. The spread is that of the methods with dispersion. It isn't the whole error, since tunnelling, other paths, anharmonic motion and the other atoms' entropy are left out. None is given where a barrier is too low for the theory, or from a molecule that the method binds by under 3kT. They haven't been checked against measurements, and aren't rates of growth or etching.", "tables": [{"of": "From the path's start over the saddle. The molecule can desorb instead, so this doesn't rank gases by how readily they react.", "rates": [{"celsius": 700, "log10_per_second": {"r²SCAN+rVV10": 11.2, "HSE06-D3(BJ)": 11.7, "rev-vdW-DF2": 10.9, "RPBE": null}, "spread_in_decades": 0.8}, {"celsius": 900, "log10_per_second": {"r²SCAN+rVV10": 11.6, "HSE06-D3(BJ)": 12.0, "rev-vdW-DF2": 11.3, "RPBE": null}, "spread_in_decades": 0.7}, {"celsius": 1100, "log10_per_second": {"r²SCAN+rVV10": 11.8, "HSE06-D3(BJ)": 12.2, "rev-vdW-DF2": 11.6, "RPBE": null}, "spread_in_decades": 0.6}]}, {"of": "Backwards from the path's end over the saddle.", "rates": [{"celsius": 700, "log10_per_second": {"r²SCAN+rVV10": 0.7, "HSE06-D3(BJ)": 0.5, "rev-vdW-DF2": 1.2, "RPBE": 0.4}, "spread_in_decades": 0.7}, {"celsius": 900, "log10_per_second": {"r²SCAN+rVV10": 2.9, "HSE06-D3(BJ)": 2.7, "rev-vdW-DF2": 3.3, "RPBE": 2.6}, "spread_in_decades": 0.6}, {"celsius": 1100, "log10_per_second": {"r²SCAN+rVV10": 4.4, "HSE06-D3(BJ)": 4.2, "rev-vdW-DF2": 4.7, "RPBE": 4.1}, "spread_in_decades": 0.5}]}]}, "states": {"about": "All of these are r²SCAN+rVV10's, unless a key names another method. An atom's number is its place in the cell, and a bonded neighbour is any atom within about 1.3 times the sum of the covalent radii, which at a saddle can be a mere contact. Energies count from the surface before the step, with any arriving gas far away. An imaginary wavenumber is from DFT's curvature along a direction that the optimiser's model gave, so its size is a lower limit. Stiff vibrations are the harmonic ones above 1300 cm⁻¹, of the atoms around the reacting bonds alone. A slab's gap and edges are those of the whole thin slab at its k-points, surface states and underside included, so they aren't the material's own. Those points omit Γ, so they can overstate even the slab's gap, and serve only to compare states. Where a molecule has no bound empty level, its LUMO is a state of its box. The dipole is the whole cell's, and is positive where its positive end is on top.", "in_order": [{"state": "the surface before the step", "is": "a minimum", "bonded_neighbours_Å": {"N4": "Ga16 1.85, Ga13 1.85, Ga18 1.85", "Ga119": "N5 1.95, N8 1.95, N10 1.95"}, "bader_charges_e": {"N4": -1.61, "Ga119": 1.39}, "gap_eV": {"r²SCAN+rVV10": 1.22, "HSE06-D3(BJ)": 1.92}, "band_edges_from_the_vacuum_eV": {"r²SCAN+rVV10": {"highest_filled": -5.01, "lowest_empty": -3.78}, "HSE06-D3(BJ)": {"highest_filled": -5.23, "lowest_empty": -3.3}}, "dipole_e_Å": -0.21}, {"state": "the arriving gas", "is": "a molecule of BC₆H₁₅", "lengths_Å": {"B121–C122": 1.57}, "stiff_vibrations_per_cm": [1472, 3009, 3046], "bonded_neighbours_Å": {"B121": "C136 1.57, C129 1.57, C122 1.57", "C122": "H127 1.09, H128 1.10, C123 1.54, B121 1.57"}, "bader_charges_e": {"B121": 2.05, "C122": -0.62}, "homo_lumo_gap_eV": {"r²SCAN+rVV10": 5.88, "HSE06-D3(BJ)": 6.75}}, {"state": "the path's start", "is": "a minimum", "energy_eV": -1.12, "lengths_Å": {"B121–N4": 1.74, "C122–Ga119": 2.9, "B121–C122": 1.65}, "stiff_vibrations_per_cm": [1375, 2500, 3118], "bonded_neighbours_Å": {"N4": "B121 1.74, Ga13 1.94, Ga16 1.94, Ga18 1.94", "Ga119": "N10 1.97, N8 1.97, N5 1.98", "B121": "C122 1.65, C129 1.65, C136 1.65, N4 1.74", "C122": "H127 1.09, H128 1.14, C123 1.53, B121 1.65"}, "bader_charges_e": {"N4": -1.68, "Ga119": 1.44, "B121": 1.99, "C122": -0.49, "sum over the atoms from the gas": 0.12}, "gap_eV": {"r²SCAN+rVV10": 1.37, "HSE06-D3(BJ)": 2.13}, "dipole_e_Å": -0.2}, {"state": "the saddle", "is": "a saddle", "energy_eV": -0.73, "lengths_Å": {"B121–N4": 1.65, "C122–Ga119": 2.27, "B121–C122": 1.94}, "angles_deg": {"C122–B121–N4": 111, "B121–C122–Ga119": 119}, "imaginary_wavenumber_per_cm": 469, "stiff_vibrations_per_cm": [1440, 3006, 3177], "bonded_neighbours_Å": {"N4": "B121 1.65, Ga13 1.97, Ga16 1.97, Ga18 1.98", "Ga119": "N10 1.99, N5 2.03, N8 2.04, C122 2.27", "B121": "C136 1.64, C129 1.64, C122 1.94, N4 1.65", "C122": "H128 1.09, H127 1.09, C123 1.52, B121 1.94, Ga119 2.27"}, "bader_charges_e": {"N4": -1.75, "Ga119": 1.46, "B121": 1.92, "C122": -0.52, "sum over the atoms from the gas": 0.3}, "gap_eV": {"r²SCAN+rVV10": 1.32, "HSE06-D3(BJ)": 2.07}, "dipole_e_Å": -0.05}, {"state": "the path's end", "is": "a minimum", "energy_eV": -3.17, "lengths_Å": {"B121–N4": 1.47, "C122–Ga119": 1.96, "B121–C122": 4.52}, "stiff_vibrations_per_cm": [1451, 3041, 3089], "bonded_neighbours_Å": {"N4": "B121 1.47, Ga13 1.95, Ga16 1.97, Ga18 2.02", "Ga119": "C122 1.96, N10 2.03, N8 2.10, N5 2.12", "B121": "N4 1.47, C136 1.60, C129 1.60", "C122": "H128 1.09, H127 1.09, C123 1.53, Ga119 1.96"}, "bader_charges_e": {"N4": -1.88, "Ga119": 1.49, "B121": 2.11, "C122": -0.33, "sum over the atoms from the gas": 0.42}, "gap_eV": {"r²SCAN+rVV10": 1.12, "HSE06-D3(BJ)": 1.85}, "dipole_e_Å": -0.13, "other_bonds_since_the_reactants": "Ga120–H134 formed"}]}, "structures": {"about": "Positions in Å of the reacting groups and the atoms that hold them, with the vacuum along +z. The slab is periodic in its plane, so two bonded atoms may be printed a cell apart. The minima and saddles are r²SCAN+rVV10's.", "the path's start": "N4 4.59 1.59 16.88; N5 1.90 3.27 16.73; N8 4.47 4.78 16.64; N10 1.90 6.24 16.73; Ga13 3.73 0.10 15.98; Ga16 6.31 1.59 15.98; Ga18 3.72 3.08 15.98; Ga119 2.79 4.76 17.68; Ga120 2.73 -1.56 17.68; B121 4.59 1.59 18.63; C122 4.65 3.13 19.20; C123 5.15 3.41 20.61; H124 5.13 4.48 20.83; H125 4.57 2.90 21.39; H126 6.19 3.09 20.71; H127 5.25 3.74 18.53; H128 3.60 3.58 19.14; C129 3.22 0.87 19.20; C130 2.73 1.16 20.61; H131 1.81 0.62 20.83; H132 3.45 0.92 21.39; H133 2.49 2.23 20.71; H134 2.39 1.09 18.53; H135 3.36 -0.26 19.14; C136 5.89 0.76 19.20; C137 5.88 0.19 20.61; H138 6.82 -0.33 20.83; H139 5.74 0.94 21.39; H140 5.08 -0.54 20.71; H141 6.12 -0.06 18.53; H142 6.80 1.45 19.13", "the saddle": "N4 4.55 1.62 16.93; N5 1.90 3.27 16.71; N8 4.48 4.77 16.64; N10 1.92 6.22 16.76; Ga13 3.72 0.10 16.00; Ga16 6.30 1.60 16.01; Ga18 3.69 3.11 15.96; Ga119 2.79 4.74 17.78; Ga120 2.73 -1.59 17.66; B121 4.50 1.64 18.58; C122 3.79 3.33 19.24; C123 4.22 3.82 20.61; H124 3.79 4.79 20.86; H125 3.93 3.13 21.40; H126 5.30 3.93 20.64; H127 4.40 3.71 18.42; H128 2.77 2.97 19.10; C129 3.41 0.60 19.24; C130 2.90 0.74 20.68; H131 2.23 -0.08 20.93; H132 3.69 0.76 21.43; H133 2.31 1.66 20.79; H134 2.53 0.63 18.61; H135 3.87 -0.41 19.14; C136 5.98 1.52 19.28; C137 6.14 1.07 20.74; H138 7.19 0.98 21.00; H139 5.69 1.76 21.45; H140 5.69 0.09 20.89; H141 6.45 0.73 18.68; H142 6.52 2.46 19.13", "the path's end": "N4 4.57 1.57 16.81; N5 1.91 3.28 16.77; N8 4.46 4.77 16.77; N10 1.90 6.25 16.69; Ga13 3.70 0.06 15.95; Ga16 6.35 1.61 15.95; Ga18 3.67 3.19 16.00; Ga119 2.71 4.86 17.93; Ga120 2.73 -1.62 17.64; B121 4.60 1.59 18.28; C122 2.37 5.21 19.84; C123 1.22 6.20 19.95; H124 0.32 5.85 19.44; H125 0.96 6.38 21.00; H126 1.48 7.16 19.50; H127 3.28 5.60 20.29; H128 2.13 4.27 20.34; C129 3.82 0.62 19.28; C130 2.50 1.18 19.82; H131 2.08 0.53 20.58; H132 2.66 2.16 20.27; H133 1.77 1.30 19.02; H134 3.66 -0.40 18.88; H135 4.49 0.42 20.13; C136 5.53 2.59 19.10; C137 5.21 3.00 20.54; H138 6.05 3.54 20.98; H139 4.35 3.66 20.57; H140 5.00 2.15 21.18; H141 6.46 1.98 19.14; H142 5.82 3.47 18.53"}, "run_times": ["relaxations with the learned potential PET-MAD and D3(BJ) (120 atoms): 26 s on 8 vCPUs (Intel Xeon).", "search for the step's paths with the learned potential PET-MAD and D3(BJ) (142 atoms): 5,843 s on 16 vCPUs (AMD EPYC).", "r²SCAN+rVV10 relaxation in our DFT code, with the learned potential PET-MAD choosing the steps, 7 runs (120 to 142 atoms): 83 to 147 s each on 16 vCPUs (AMD EPYC, Intel Xeon).", "r²SCAN+rVV10 single point in our DFT code, with a search for lower electronic states, 10 runs (120 to 142 atoms): 134 to 345 s each on 16 vCPUs (AMD EPYC, Intel Xeon).", "r²SCAN+rVV10 relaxation of a molecule in our DFT code, with the learned potential PET-MAD choosing the steps (22 atoms): 72 s on 8 vCPUs (AMD EPYC).", "r²SCAN+rVV10 single point of a molecule in our DFT code, with a search for lower electronic states (22 atoms): 29 s on 8 vCPUs (AMD EPYC).", "r²SCAN+rVV10 search for saddles and their ends in our DFT code, with the learned potential PET-MAD choosing the steps (142 atoms): 1,382 s on 16 vCPUs (AMD EPYC).", "search for the lowest product with the learned potential PET-MAD and D3(BJ) (142 atoms): 441 s on 16 vCPUs (Intel Xeon).", "rev-vdW-DF2 single point in our DFT code, with a search for lower electronic states, 2 runs (120 to 142 atoms): 109 to 134 s each on 16 vCPUs (AMD EPYC).", "RPBE single point in our DFT code, with a search for lower electronic states, 2 runs (120 to 142 atoms): 84 to 92 s each on 16 vCPUs (AMD EPYC).", "HSE06-D3(BJ) single point in our DFT code, with a search for lower electronic states, 2 runs (120 to 142 atoms): 26 to 29 s each on one H100.", "ωB97M-V single point in our DFT code, with a search for lower electronic states (142 atoms): 62 s on one H100.", "rev-vdW-DF2 single point of a molecule in our DFT code, with a search for lower electronic states (22 atoms): 21 s on 8 vCPUs (AMD EPYC).", "RPBE single point of a molecule in our DFT code, with a search for lower electronic states (22 atoms): 11 s on 8 vCPUs (AMD EPYC).", "HSE06-D3(BJ) single point of a molecule in our DFT code, with a search for lower electronic states (22 atoms): 25 s on 8 vCPUs (AMD EPYC).", "rev-vdW-DF2 single points on 3 structures in our DFT code, with a search for lower electronic states (142 atoms): 571 s on 16 vCPUs (Intel Xeon).", "RPBE single points on 3 structures in our DFT code, with a search for lower electronic states (142 atoms): 1,049 s on 16 vCPUs (Intel Xeon).", "HSE06-D3(BJ) single points on 3 structures in our DFT code, with a search for lower electronic states (142 atoms): 80 s on one H100.", "r²SCAN+rVV10 force constants by finite differences in our DFT code, 4 runs (120 to 142 atoms): 533 to 2,459 s each on 16 vCPUs (AMD EPYC, Intel Xeon).", "r²SCAN+rVV10 force constants by finite differences in our DFT code (22 atoms): 457 s on 8 vCPUs (Intel Xeon)."]}